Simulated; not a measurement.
{"formula": "SrNiPdP2", "space_group": "I-4m2", "property": "band gap", "method": {"name": "HSE06, without phonons or spin–orbit coupling", "program": "dft", "known_error": "In our tests HSE06 closed several narrow gaps, of up to 0.3 eV, and an optical one of 0.75 eV. A zero can also be false where the real crystal has a lower symmetry."}, "structure": {"cell": {"a": 4.135, "c": 9.662}, "sites": [["Sr", "2a", 0, 0, 0], ["Ni", "2c", 0, 0.5, 0.25], ["Pd", "2d", 0, 0.5, 0.75], ["P", "4e", 0, 0, 0.3791]], "relaxed_in": "r²SCAN", "starting_structure": "a calculated one from the Open Quantum Materials Database"}, "values": {"band_gap_eV": 0.0}, "ground_state": {"method": "r²SCAN", "program": "dft", "energy_above_hull_meV_per_atom": 81, "band_gap_eV": 0.0, "magnetic_order": "none"}, "run_times": {"this_property": ["HSE06 single point with band energies (5 atoms, 243 k-points, bands at 8 k-points): 18 s on 16 vCPUs (AMD EPYC)."]}}